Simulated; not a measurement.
{"material": "amorphous Ti₆₃Nb₂₄La₁₃ oxide", "nominal_atomic_percent": {"La": 4.26, "Nb": 7.86, "O": 67.27, "Ti": 20.62}, "how_its_cells_were_made": "The learned potential PET-MAD-S 1.6 cooled 6 melts of about 99 atoms (starting temperature 2800 to 3600 K) at 61 to 79 K/ps, with its pressure corrected to DFT's, to 45% of their starting temperature, and then to 300 K in a few ps. VASP, in r²SCAN+rVV10 without spin, then relaxed each glass's atoms and volume at 0 K. Springs kept the hot anions from pairing. So fast a quench leaves more disorder than a real glass has, and the composition may really crystallise or unmix.", "cells": 6, "density": {"method": "The volume that VASP's r²SCAN+rVV10 gave after the learned potential's quench.", "known_error": "It was 4% from the measured density (root mean square) in 45 oxide glasses and dense films.", "g_per_cm3": 4.46}, "thermal_conductivity": {"method": "Calculated by the harmonic theory of Allen and Feldman, in r²SCAN+rVV10 without spin, by our plane-wave PAW DFT code. That relaxed each cell's atoms again at its volume, to 0.003 eV/Å, and found its force constants by perturbation theory, at 500 eV and Γ. They were interpolated to 4×4×4 wavevectors, with the long-ranged forces of the Born charges. A mode's diffusivity sums its couplings to the others by the heat flux, and we gave that sum's delta function a Gaussian's standard deviation of 1.1 to 1.2 meV, which is four spacings of the lower half of the modes. The modes have Bose–Einstein statistics, and the structure is frozen at every temperature. Anharmonicity, the long free paths of sound waves, any electrons' heat and a film's interfaces are left out.", "known_error": "It usually reads low, and it failed its check on films. For about 55 bulk oxide glasses at room temperature, it gave a median 0.8 of the measured value, and 0.65 to 1.1 for eight in ten. About a quarter of those were measured as diffusivities, which we multiplied by our own heat capacities. For 19 oxide and nitride films the median was 0.8 too, but that range was 0.5 to 1.6, and it predicted the changes between one laboratory's films no better than assuming none. In–Zn and In–Ga–Zn oxides read 0.45 to 0.75, and no oxide of Hf or Zr could be checked. Other temperatures are nearly unchecked, and the cold values can be much lower still, as Si₃N₄'s was at 100 K.", "numerical_tests": "In tests on three to fourteen oxide cells each, other k-points, a higher cutoff or HSE06 moved the value at 300 K by under 2%. Twice the atoms moved Al₂O₃'s by 2%, and SiO₂'s by −1 ± 8%. VASP's force constants, with our own sum, agreed within 3% in two cells.", "at_300_k_w_per_m_k": 0.955, "its_standard_error_over_the_cells": 0.01, "by_cell_at_300_k_w_per_m_k": {"1": 0.992, "2": 0.95, "3": 0.952, "4": 0.929, "5": 0.985, "6": 0.921}, "thermal_diffusivity_at_300_k_mm2_per_s": 0.392, "by_temperature_w_per_m_k": {"100 K": 0.449, "150 K": 0.641, "200 K": 0.781, "250 K": 0.882, "300 K": 0.955, "400 K": 1.05, "500 K": 1.1, "600 K": 1.13}}, "minimum_thermal_conductivity": {"method": "Cahill and Pohl's formula, for comparison, with the speeds of sound from Voigt's averages of VASP's r²SCAN+rVV10 elastic constants. For those a learned potential proposed how the ions follow a strain.", "known_error": "For about 75 oxides and nitrides, the value at 300 K was a median 1.0 times the measured one, and 0.7 to 1.6 for eight in ten. Such cells' Young's moduli average about a fifth under the measured ones, so the speeds are probably a tenth low.", "longitudinal_and_transverse_speeds_km_per_s": [5.7, 3.02], "at_300_k_w_per_m_k": 1.0, "at_high_temperature_w_per_m_k": 1.2}, "thermodynamics": {"method": "Our harmonic sums over the same r²SCAN+rVV10 modes of our DFT code, at constant volume.", "known_error": "They weren't checked against measurements. They leave out anharmonicity, expansion, the glass transition and the configurational entropy.", "heat_capacity_j_per_g_k": {"100 K": 0.214, "150 K": 0.333, "200 K": 0.425, "250 K": 0.495, "300 K": 0.546, "400 K": 0.613, "500 K": 0.652, "600 K": 0.675}, "vibrational_entropy_at_300_k_j_per_k_and_mole_of_atoms": 18.7, "zero_point_energy_mev_per_atom": 71.6}, "vibrations": {"method": "Our sums over the same harmonic r²SCAN+rVV10 modes and Allen–Feldman diffusivities of our DFT code, with the cells pooled. A participation ratio is 1 where all atoms share a mode's energy equally.", "known_error": "They weren't checked against measurements. In four cells of various glasses, VASP's wavenumbers agreed within about 5 cm⁻¹ (root mean square). So small a cell describes the lowest band poorly, and overstates a localised mode's participation ratio.", "columns": ["per cent of the modes", "their mean diffusivity in mm²/s", "per cent of the conductivity at 300 K", "their mean participation ratio at Γ", "per cent of the infrared intensity at Γ, by the Born charges of every cell"], "by_wavenumber_per_cm": {"0 to 50": [1.4, 1.064, 5.0, 0.14, 0.2], "50 to 100": [6.1, 0.56, 11.7, 0.23, 0.8], "100 to 150": [8.1, 0.474, 12.8, 0.36, 2.1], "150 to 200": [8.7, 0.421, 11.9, 0.45, 3.9], "200 to 250": [8.9, 0.393, 10.9, 0.46, 6.0], "250 to 300": [8.8, 0.383, 10.1, 0.45, 8.4], "300 to 350": [8.2, 0.365, 8.5, 0.46, 9.0], "350 to 400": [7.4, 0.339, 6.7, 0.43, 8.6], "400 to 450": [6.9, 0.305, 5.2, 0.39, 8.4], "450 to 500": [6.3, 0.286, 4.1, 0.36, 9.7], "500 to 550": [5.5, 0.271, 3.1, 0.32, 9.4], "550 to 600": [4.9, 0.288, 2.7, 0.31, 9.0], "600 to 650": [4.3, 0.289, 2.1, 0.28, 8.5], "650 to 700": [3.4, 0.284, 1.5, 0.27, 6.1], "700 to 750": [2.2, 0.322, 1.0, 0.29, 1.9], "750 to 800": [2.4, 0.325, 1.0, 0.26, 3.1], "800 to 850": [2.7, 0.307, 0.9, 0.22, 2.0], "850 to 900": [2.1, 0.291, 0.6, 0.15, 1.8], "900 to 950": [1.2, 0.216, 0.2, 0.1, 0.8], "950 to 1000": [0.4, 0.107, 0.0, 0.05, 0.2]}}, "dielectric_response": {"method": "Perturbation theory in r²SCAN+rVV10 by our DFT code, on a shifted 2×2×2 mesh, with the ions' part from the harmonic modes at Γ. One soft mode can dominate that part in a cell, so these are medians over every cell.", "known_error": "These weren't themselves checked against measurements. In 356 oxide cells both constants were a median 2% above those of a method in VASP, whose static constant erred by about 25% against measured oxides. That one was 1.6 to 1.8 times too high for five of nine films with much La or Zr, and only 0.4 to 0.6 of the four highest measured constants, those of Nb₂O₅, SrTa₂O₆, LaLuO₃ and a bismuth borate.", "electronic_dielectric_constant": 5.03, "static_dielectric_constant": 27.5, "mean_born_charges_e": {"La": 4.61, "Nb": 6.13, "O": -2.59, "Ti": 5.12}}, "run_times": ["r²SCAN+rVV10 relaxation, perturbation theory with a field and Allen–Feldman sums in our DFT code, 6 runs (97 to 101 atoms): 546 to 635 s each on 16 vCPUs (AMD EPYC)."]}